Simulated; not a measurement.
{"series": "Interstitials at the coherent twin boundary on (1 1 1) in fcc Ni", "what_changes": "the guest", "about": "These values are gathered from the members' own records, and the series may have further members that aren't given here. A pair of members is compared in the methods that have both. The methods disagree on it if two put it in opposite orders, each by more than any stated margin, and it's otherwise too close to tell if one is within that margin. Signs are counted likewise. A percentage is null where the mean size is within the margin. Agreement between methods doesn't show that they're right.", "quantities": [{"quantity": "the segregation energy on the lowest site found in the fault's own layers, in eV", "methods_and_checks": ["Each energy is against a site far from the fault, and is negative where the fault binds the guest. These segregation energies haven't been checked against measurements."], "members": [{"member": "interstitial H"}, {"member": "interstitial B"}, {"member": "interstitial C"}, {"member": "interstitial N"}]}]}